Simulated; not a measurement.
{"formula": "WO3", "space_group": "P2_1/c", "property": "electronic permittivity and Born charges", "method": {"name": "HSE06 perturbation theory, with the ions held, on the structure from r²SCAN", "program": "dft", "known_error": "In our tests of HSE06 on 19 crystals without moments, the electronic permittivity was typically 2% from the measured one, and at worst 35% too low."}, "notes": ["The indices and the reflectance, at normal incidence, hold well below the gap and above the vibrations, and the polarisability is by Clausius and Mossotti's relation. A single permittivity is a mean over directions, and the single index and the reflectance follow from the mean electronic permittivity. The principal indices are listed lowest first, and the birefringence is their spread.", "Tensors have x along a and y in the plane of a and b, and a Born tensor is that of the atom at its site's listed position, with a row for each direction of the field. An element's sites are numbered in the structure's order.", "The structure's stability wasn't tested in HSE06.", "The values leave out spin–orbit coupling.", "The remaining notes are on the crystal's structure and ground state.", "The gap in r²SCAN is typically 20 to 30% too narrow, by our tests."], "values": {"electronic_permittivity": 4.92, "refractive_index": 2.22, "principal_refractive_indices": [2.076, 2.244, 2.329], "birefringence": 0.253, "reflectance_below_the_gap": 0.143, "electronic_polarisability_Å3_per_formula_unit": 7.18, "electronic_permittivity_tensor": [[5.42, 0, -0.05], [0, 5.03, 0], [-0.05, 0, 4.31]], "born_charges_e": [{"site": "W", "mean": 8.53, "tensor": [[9.77, -0.9, -0.11], [0.78, 8.75, 0.84], [-0.13, -0.87, 7.05]]}, {"site": "O1", "mean": -3.06, "tensor": [[-4.4, 2.74, 0.67], [2.66, -3.73, -0.59], [0.33, -0.33, -1.05]]}, {"site": "O2", "mean": -2.4, "tensor": [[-1.06, 0, 0.14], [0.03, -1.17, -0.31], [0.12, -0.51, -4.99]]}, {"site": "O3", "mean": -3.06, "tensor": [[-4.31, -2.91, -0.69], [-2.69, -3.85, -0.56], [-0.33, -0.32, -1.02]]}]}, "measured": ["Measured on WO3 (phase not stated): electronic permittivity 5 (298 K, evaporated film).", "Measured on WO3 (phase not stated): refractive index 2 (at 2000 nm, probably evaporated film).", "Measured on WO3 (phase not stated): refractive index 2.2 (film, at 500 nm, effective index, CVD at 400 C on Si(111), as-deposited, ellipsometry)."], "structure": {"cell": {"a": 5.285, "b": 5.193, "c": 7.741, "beta": 91.37}, "sites": [["W", "4e", 0.2458, 0.2351, 0.2139], ["O", "4e", 0.0394, 0.5371, 0.2827], ["O", "4e", 0.2482, 0.1848, 0.4941], ["O", "4e", 0.4688, 0.5314, 0.7173]], "relaxed_in": "r²SCAN", "starting_structure": "a calculated one from the Materials Project"}, "ground_state": {"method": "r²SCAN", "program": "dft", "energy_above_hull_meV_per_atom": 0, "magnetic_order": "none"}, "notes_on_the_results": {"notes": ["The field's k-mesh was a little too coarse. So the response is corrected by two thirds of the change that r²SCAN shows from that mesh to a converged one, since HSE06's electronic permittivity changed by about that share in our tests. Uncorrected, its mean is 4.86."]}, "run_times": {"this_property": ["HSE06 single point (16 atoms, 24 k-points): 23 s on 16 vCPUs (AMD EPYC).", "HSE06 DFPT permittivity and Born charges with their ground state (16 atoms, 24 k-points): 9.6 min on 16 vCPUs (Intel Xeon).", "r²SCAN DFPT permittivity and Born charges with their ground state, 2 runs (16 atoms): 24 s (24 k-points) and 3.9 min (72 k-points, 288-point k-mesh for the field's response in a reduced basis) on 16 vCPUs (AMD EPYC).", "Together these used 3.8 vCPU-hours."]}}